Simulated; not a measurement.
{"formula": "NdEr3S6", "space_group": "P2_1/m", "property": "point defect", "of": {"defect": "interstitial Er"}, "method": {"name": "r²SCAN supercell at one k-point, searched from several starting structures in PBEsol, corrected for its size, and set against HSE06's band edges, with the 4f electrons of Er held in the core, as many as Er³⁺ has", "program": "VASP 6.6.1, with our DFT code for the band edges and the permittivity, and pydefect 0.10.1 for the correction", "known_error": "This sort of defect wasn't checked systematically, but donors' levels deeper than 0.1 eV were 0.4 eV from measured ones on average, and anion vacancies' 0.6 eV; any level at which the 4f shell of Er gains or loses an electron is missing, and so is any charge that needs one; formation energies were 0.5 eV off for Schottky and Frenkel pairs, nearly all in halides, and a like calculation of neutral oxygen vacancies was 0.8 eV off."}, "notes": ["Charges from +3 to +1 were calculated, in a supercell of 60 atoms whose images lie 11.0 Å apart. There, at one mean-value k-point, away from Γ, VASP relaxed six defect structures with PBEsol, and then, with r²SCAN, the best at each charge that the defect held. A relaxation stops, often at its first step in the second functional, once it is predicted to gain under 4 meV more in the first or 8 meV in the second, and that gain is counted. One that runs out of steps may have up to 50 meV left. The size correction (after Kumagai and Oba) uses a static permittivity of 14.3 to 16.9 by axis.", "Only its likeliest places were calculated, so a lower one may have been missed. Only the nearest neighbours are listed, so longer bonds may be left out.", "The remaining notes are on the crystal's structure and ground state.", "Nd and Er are calculated as trivalent, with their 4f electrons held in the core, so those moments and levels are left out. Their PAW files are pslibrary's, regenerated with an added f projector that was set by agreement with VASP.", "The gap in r²SCAN is typically 20 to 30% too narrow, by our tests."], "caution": "Some of these results are doubtful; see the notes after them.", "values": {"host_band_gap_eV": 1.8, "stable_charges": [3, 2], "further_charges_may_be_stable": true, "transition_levels": [{"charges": "+3/+2", "above_valence_band_eV": null, "below_conduction_band_eV": null}], "formation_energy_with_fermi_level_at_valence_band_top_eV": {"+3": -2.76, "+2": null}, "formation_energy_with_fermi_level_in_mid_gap_eV": -0.06, "growth_for_these_energies": {"favours_the_defect": "most", "chemical_potentials_from_elements_at_0_K_eV": {"Er": -2.96}, "in_equilibrium_with": ["solid Er₂S₃ (structure by analogy)", "solid Nd₄Er₁₁S₂₂ from the Materials Project"]}, "opposite_growth": {"chemical_potentials_from_elements_at_0_K_eV": {"Er": -6.04}, "in_equilibrium_with": ["elemental S", "solid NdS₂ from the Materials Project"], "adds_to_formation_energy_eV": 3.08}}, "structure": {"cell": {"a": 10.992, "b": 3.952, "c": 11.262, "beta": 108.85}, "sites": [["Nd", "2e", 0.0492, 0.25, 0.1952], ["Er", "2e", 0.1614, 0.25, 0.5868], ["Er", "2e", 0.4412, 0.25, 0.3328], ["Er", "2e", 0.6801, 0.25, 0.0019], ["S", "2e", 0.1186, 0.25, 0.9635], ["S", "2e", 0.3944, 0.25, 0.5584], ["S", "2e", 0.4777, 0.25, 0.1117], ["S", "2e", 0.7343, 0.25, 0.7719], ["S", "2e", 0.8027, 0.25, 0.2513], ["S", "2e", 0.9182, 0.25, 0.5932]], "relaxed_in": "r²SCAN", "starting_structure": "a calculated one from the Materials Project"}, "ground_state": {"method": "r²SCAN", "program": "our DFT code", "energy_above_hull_meV_per_atom": 0, "magnetic_order_without_4f_moments": "none"}, "notes_on_the_results": {"notes": ["Aligned by the mean electrostatic potential, HSE06's valence-band top lies 0.36 eV below r²SCAN's, and its conduction-band bottom 0.11 eV above r²SCAN's, whose gap is 1.33 eV with the supercell's settings. The 4f electrons of Nd and Er are held in the core, so any band edge, level or trapping that they would bring is left out. Unless it is said below, a deep level stays put while those edges move, so its depth changes by that edge's shift.", "The level (+3/+2) isn't settled: at a charge of +2, no state was found that holds its electron, but with a calculated band mass of 0.69 free-electron masses that would be bound too tightly for a hydrogen-like model. It isn't known whether the defect can turn negative.", "At a charge of +3, it has 6 S at 2.55 to 2.90 Å.", "From its element at 0 K, whatever else that would form, it costs 2.96 eV less.", "These further numbers aren't settled. With a calculated band mass of 0.69 free-electron masses, a hydrogen-like model would bind the electron at a charge of +2 by roughly 0.35 eV, though it doesn't hold for so tight an orbit.", "Whether a charge more negative than +2 is stable isn't known, since that turns on an energy that this method can't give.", "These numbers aren't settled, and are only for information. With the Fermi level at the valence-band top, the formation energy came out at −1.21 eV or less at a charge of +2, 0.43 eV or less at +1 and 2.19 eV or less at 0. A bound isn't a run's energy, but that of the next charge with a weakly bound carrier added.", "With the Fermi level less than 0.92 eV above the valence-band top its energy is below zero, so it would form until it had pushed the Fermi level back."]}, "run_times": {"this_property": ["Our DFT code, r²SCAN single point (20 atoms, 24 k-points): 19 s on 4 vCPUs (Intel Xeon).", "Our DFT code, HSE06 single point (20 atoms, 48 k-points): 1.9 min on 32 vCPUs (AMD EPYC).", "Our DFT code, r²SCAN single point with band energies (20 atoms, 48 k-points, bands at 4 k-points): 24 s on 4 vCPUs (Intel Xeon).", "Our DFT code, r²SCAN DFPT Γ-point phonons, permittivity and Born charges with their ground state (20 atoms, 48 k-points, 336-point k-mesh for the field's response in a reduced basis): 34 min on 16 vCPUs (Intel Xeon).", "pydefect, finite-size charge corrections, 7 runs: 2 to 3 s each on 4 vCPUs (AMD EPYC), summing to 17 s.", "Its runs, timed or not, include those on the perfect crystal, and any on an element, but not those behind its hull of competing phases."]}}